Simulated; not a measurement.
{"material": "amorphous ZrSiO₄", "defect": "interstitial Li", "method": "These results are calculated by density functional theory, in the hybrid HSE06 unless a key names another functional. The film is modelled by 6 periodic cells, with no surface, which were chosen from 8 for a low energy, a wide gap and few dangling bonds. First the learned potential PET-MAD-S 1.6 quenched them from the melt at about 70 K/ps, with springs to keep hot anions from pairing. r²SCAN then aged each by keeping whichever of over 100 local disturbances lowered it, and r²SCAN+rVV10 relaxed it to zero stress. Plain r²SCAN then relaxed its atoms once more. Each site is a random hollow of a cell. The film only relaxes about the defect, and isn't melted or annealed with it, so an impurity that was there during growth may be bonded otherwise. The search can move the defect by a bond or more, and to another place at each charge. Our plane-wave PAW DFT code relaxed each charge at fixed volume and spin, first in r²SCAN (500 eV) from distorted starts and from the neighbouring charges' structures, and then in HSE06 (450 eV) from the best of those, at Γ. Spin–orbit coupling and zero-point motion are left out. Charged cells have Kumagai and Oba's correction, and vertical levels that of Gake et al., both in our own code, with the film's dielectric constants from perturbation theory in r²SCAN, at Γ in one to three of its cells.", "known_error": "In our tests, mostly on vacancies, H and main-group guests in oxides and nitrides, a site's thermodynamic level in HSE06 moved by 0.05 eV in VASP at the same structures (root mean square), by 0.2 in a cell four times as large, and by 0.2 with 60% more starts, which moved a mean of six sites by 0.1. Most hardly moved, and a few by 1 eV or more. Those starts moved HSE06's vertical levels by 0.4 eV, and formation energies in both HSE06 and r²SCAN by 0.2, apart from two sites in Si₃N₄. Where we compared them, HSE06's gaps of such cells lay from about 1.5 eV under measured ones (SiO₂ and AlN) to about 1 over (Nb₂O₅), so whether a level near an edge is in a real film's gap isn't settled.", "check_against_measurements": "In HSE06, eleven vertical levels in amorphous oxides were 0.9 eV from measured absorption, photoemission and detrapping energies (root mean square), which misses our bar of 0.6, though an absorption also has the attraction that these leave out. The error in a change was 1.2 eV, against 2.1 for predicting none. HSE06's thermodynamic levels in two silicate glasses failed against redox potentials in melts: under 80% of pairs were in order, and changes were worse than predicting none. A melt compensates each charge and these cells don't, and the errors follow the defect's charge, by about 1 eV for each unit.", "definitions": "A level is the Fermi level at which two relaxed charges are equal in energy, whatever barrier lies between them. A vertical level keeps the atoms of its first charge, and has no attraction between electron and hole. Each method's edges are its own highest filled and lowest empty levels of the same cell with nothing added. They can be tail states, and they and the film's own traps can lie on the miscoordinated atoms that a fast quench leaves. U is the level at which a charge gains an electron less that at which it loses one. It is given only at sites where every carrier is on or beside the defect, and the spin on the Li changes in both steps with no bond between anions made or broken, so its mean needn't be the difference of the mean levels. A carrier counts as spread if under about half of it lies in a sphere of 15 atoms' volume. So small a cell can't hold a shallow, hydrogen-like state. A state with no unpaired electron is spin-restricted. Each method has its own state of each charge, which is the lowest that it found, except that one with a spread carrier has to be 0.7 eV lower to count, and one with a carrier trapped elsewhere 0.5 eV. Charges that weren't tried can be lower, as the film itself can trap further carriers. A bond is any contact within 0.45 Å of the covalent radii's sum that no third atom bridges at over 80°. Formation energies have the Fermi level at the method's own valence edge, and exchange atoms with bcc Li. They leave out what the glass itself gained, where undoing the defect shows a gain. If the Li held all the change, its formal valence would be the charge. An atom's spin or share is that in its Voronoi cell.", "charges_tried": ["+1", "0"], "site": "5 of 6", "place_angstrom": [2.06, 11.16, 10.25], "the_host_cells_atoms_by_number_of_bonds_in_r2scan": {"O": {"2": 34, "3": 36, "4": 2}, "Si": {"4": 16, "5": 2}, "Zr": {"5": 5, "6": 8, "7": 3, "8": 2}}, "structure_before_relaxing_made_from_the_r2scan_host": {"lattice_angstrom": [[11.803, -0.205, 0.02], [-0.202, 11.29, 0.054], [0.018, 0.055, 11.088]], "positions_angstrom": {"O1": [4.84, 5.66, 4.87], "O2": [3.04, 10.7, 7.77], "O3": [6.92, 8.67, 2.44], "O4": [7.75, 3.06, 1.81], "O5": [8.9, 2.7, 4.24], "O6": [6.62, 10.91, 5.34], "O7": [11.42, 4.5, 10.16], "O8": [1.6, 6.0, 0.35], "O9": [10.36, 0.57, 4.8], "O10": [9.71, 6.46, 0.41], "O11": [6.8, 9.79, 11.01], "O12": [1.65, 3.48, 7.23], "O13": [2.8, 0.0, 2.19], "O14": [5.56, 0.78, 7.35], "O15": [2.53, 6.04, 6.78], "O16": [4.6, 2.65, 2.06], "O17": [0.1, 8.46, 0.09], "O18": [9.66, 9.51, 0.78], "O19": [3.45, 1.85, 8.62], "O20": [-0.08, 5.3, 6.83], "O21": [6.94, 4.26, 6.98], "O22": [9.38, 7.53, 2.69], "O23": [0.31, 4.27, 1.89], "O24": [11.56, 6.36, 2.24], "O25": [3.39, 4.48, 8.83], "O26": [10.3, 9.24, 7.21], "O27": [2.0, 6.81, 2.85], "O28": [7.68, 6.57, 7.93], "O29": [9.44, 4.84, 2.73], "O30": [5.14, 10.77, 2.9], "O31": [6.4, 9.01, 8.49], "O32": [1.45, 2.07, 1.13], "O33": [4.17, 3.37, 6.58], "O34": [1.29, 8.64, 7.42], "O35": [7.67, 7.07, 4.68], "O36": [1.55, 6.72, 8.95], "O37": [10.91, 10.2, 9.64], "O38": [3.96, 11.21, 5.28], "O39": [0.97, 7.35, 5.25], "O40": [2.26, 9.11, 3.93], "O41": [5.67, 1.91, 4.82], "O42": [4.54, 7.78, 3.48], "O43": [0.74, 11.01, 5.52], "O44": [7.66, 1.37, 10.82], "O45": [4.85, 11.05, 9.63], "O46": [0.52, 0.98, 3.12], "O47": [11.47, 2.11, 9.38], "O48": [3.8, 9.2, 0.56], "O49": [2.64, 4.49, 2.29], "O50": [7.05, 4.51, 3.92], "O51": [8.62, 11.03, 8.54], "O52": [10.36, 7.45, 4.99], "O53": [7.32, 6.33, 1.58], "O54": [0.27, 10.95, 0.82], "O55": [6.78, 4.69, 9.61], "O56": [3.39, 8.17, 6.28], "O57": [9.96, 2.01, 0.9], "O58": [9.12, 4.36, 8.5], "O59": [11.32, 9.68, 3.53], "O60": [10.05, 2.44, 6.69], "O61": [8.86, 8.61, 9.33], "O62": [8.16, 0.5, 2.21], "O63": [6.96, 7.34, 10.33], "O64": [5.2, 5.21, 2.16], "O65": [3.73, 7.69, 8.8], "O66": [4.67, 6.9, 11.0], "O67": [8.72, 9.48, 4.32], "O68": [11.48, 2.94, 4.62], "O69": [10.67, 6.86, 8.58], "O70": [4.23, 4.42, 11.19], "O71": [2.75, 2.14, 4.15], "O72": [1.81, 4.79, 4.79], "Si73": [9.73, 9.84, 8.59], "Si74": [7.65, 4.94, 8.26], "Si75": [3.2, 3.25, 7.83], "Si76": [4.25, 0.46, 8.34], "Si77": [2.5, 7.51, 7.68], "Si78": [9.95, 6.15, 1.97], "Si79": [5.6, 0.52, 5.74], "Si80": [1.34, 0.57, 1.73], "Si81": [8.29, 3.77, 3.19], "Si82": [4.1, 4.13, 1.69], "Si83": [11.12, 9.65, 0.08], "Si84": [11.67, -0.24, 4.31], "Si85": [10.16, 2.16, 5.12], "Si86": [7.5, 7.87, 8.85], "Si87": [8.97, 7.92, 4.28], "Si88": [8.39, 1.69, 1.14], "Si89": [1.3, 5.62, 1.9], "Si90": [1.41, 4.88, 6.36], "Zr91": [2.38, 10.02, 6.02], "Zr92": [6.99, 11.2, 9.65], "Zr93": [3.08, 6.81, 4.72], "Zr94": [0.36, 8.09, 3.58], "Zr95": [11.3, 7.53, 6.87], "Zr96": [6.24, 6.6, 3.38], "Zr97": [5.0, 8.76, 10.14], "Zr98": [8.11, 8.26, 0.83], "Zr99": [10.86, 3.55, 8.13], "Zr100": [7.22, 10.44, 3.47], "Zr101": [1.23, 3.14, 3.44], "Zr102": [3.76, 9.4, 2.48], "Zr103": [5.73, 3.96, 5.52], "Zr104": [11.62, 2.78, 11.2], "Zr105": [4.21, 1.22, 3.32], "Zr106": [3.13, 5.95, 10.06], "Zr107": [11.59, 6.54, 10.23], "Zr108": [6.14, 5.48, 0.19], "Li109": [2.06, 11.16, 10.25]}}, "gap_in_hse06_ev": 5.63, "gap_in_r2scan_ev": 4.43, "levels": [{"charges": "+1/0", "above_valence_edge_in_hse06_ev": 4.64, "below_conduction_edge_in_hse06_ev": 0.99, "above_valence_edge_in_r2scan_ev": 3.88, "notes_on_hse06": ["Here a carrier lies mainly on the film's atoms beyond the defect's first neighbours at charge 0, in a trap that the film has anyway or that the defect made."]}], "gained_by_the_glass_itself_in_hse06_ev": 0.02, "states_in_hse06": [{"charge": "+1", "unpaired_electrons": 0, "lowest_of_the_charges_tried_at_fermi_levels": "below 4.64 eV", "formation_energy_in_r2scan_ev": -4.59, "correction_included_in_hse06_ev": 0.23, "bonds_of_the_added_Li": "O at 1.89, O at 1.90, O at 2.26 Å", "unpaired_electrons_tried_in_either_method": [0], "starts": {"HSE06": 1, "r²SCAN": 7}, "largest_force_ev_per_angstrom": 0.041, "relaxed_positions_of_atoms_that_moved_over_0.15_angstrom": {"O17": [0.18, 8.52, -0.11], "O48": [3.59, 9.17, 0.5], "O54": [0.4, 10.83, 0.76], "Li109": [1.87, 9.46, 10.87]}}, {"charge": "0", "unpaired_electrons": 1, "carriers": "some trapped elsewhere in the film", "lowest_of_the_charges_tried_at_fermi_levels": "above 4.64 eV", "formation_energy_in_r2scan_ev": -0.7, "bonds_of_the_added_Li": "O at 1.86, O at 1.87, O at 2.17 Å", "atoms_with_most_spin": [{"atom": "Zr97", "spin": 0.56, "from_the_added_atom_angstrom": 3.2, "bonds": "O at 2.10, O at 2.10, O at 2.14, O at 2.16, O at 2.29, O at 2.29 Å"}, {"atom": "Zr92", "spin": 0.14, "from_the_added_atom_angstrom": 5.6, "bonds": "O at 1.96, O at 1.98, O at 1.99, O at 2.12, O at 2.65 Å"}], "other_minima": [{"uncorrected_energy_over_this_in_hse06_ev": 0.18, "unpaired_electrons": 1}], "unpaired_electrons_tried_in_either_method": [1], "starts": {"HSE06": 3, "r²SCAN": 14}, "largest_force_ev_per_angstrom": 0.014, "relaxed_positions_of_atoms_that_moved_over_0.15_angstrom": {"O11": [6.83, 9.68, 11.1], "O17": [0.15, 8.52, -0.13], "O31": [6.36, 8.81, 8.6], "O32": [1.41, 2.02, 0.99], "O37": [10.8, 10.32, 9.64], "O48": [3.49, 9.12, 0.59], "O54": [0.39, 10.81, 0.76], "O63": [7.34, 7.12, 10.4], "O66": [4.84, 6.93, 10.82], "Zr97": [4.89, 8.95, 10.1], "Li109": [1.81, 9.47, 10.96]}}]}